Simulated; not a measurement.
{"material": "amorphous Ge₁₀Te₈₃S₇", "nominal_atomic_percent": {"Ge": 10.0, "S": 7.0, "Te": 83.0}, "how_its_cells_were_made": "A learned potential (a NEP) cooled 6 melts of about 100 atoms (starting temperature 1200 K) at 0.7 K/ps, under 0.3 GPa, and another, PET-MAD, annealed them. VASP, in r²SCAN+rVV10 without spin, then relaxed each glass's atoms and volume at 0 K. The melts were cooled under a load, which was chosen to bring six trial glasses near their measured densities. So fast a quench leaves more disorder than a real glass has, and the composition may really crystallise or unmix.", "cell": "Number 5 of 6. One cell's values scatter about the glass's.", "atoms_in_the_cell": {"Ge": 10, "S": 7, "Te": 83}, "structure": {"method": "A learned potential's quench, last relaxed in r²SCAN+rVV10 by our DFT code.", "cubic_cell_side_angstrom": 15.139, "positions_angstrom": {"Ge": [[13.01, 9.32, 12.96], [9.77, 6.01, 12.03], [13.53, 12.75, 14.26], [10.53, 13.78, 12.45], [14.58, 0.28, 1.56], [1.05, 6.19, 5.36], [6.57, 14.03, 11.56], [12.69, 1.71, 13.77], [3.08, 13.65, 11.03], [4.29, 12.96, 14.29]], "S": [[2.46, 12.72, 12.98], [12.58, 0.83, 0.77], [14.5, 10.83, 13.69], [11.33, 12.41, 14.1], [5.08, 12.77, 10.42], [5.81, 14.46, 13.64], [2.86, 6.36, 4.15]], "Te": [[3.38, 14.1, 1.3], [1.3, 6.56, 0.88], [11.97, 1.97, 7.44], [7.25, 8.76, 10.74], [5.55, 14.75, 3.03], [14.86, 3.46, 14.31], [4.0, 2.44, 5.43], [5.74, 9.15, 4.64], [3.35, 10.82, 7.57], [3.92, 4.13, 9.53], [8.18, 5.06, 0.24], [7.53, 0.6, 5.34], [11.64, 3.77, 3.21], [5.31, 10.57, 14.48], [14.37, 14.75, 12.76], [5.56, 7.68, 1.9], [3.67, 5.16, 13.57], [13.12, 4.93, 6.4], [7.77, 12.37, 0.55], [1.31, 12.95, 9.28], [12.39, 12.82, 6.22], [10.27, 3.2, 0.88], [5.7, 6.9, 14.26], [14.91, 2.81, 10.73], [11.29, 9.73, 10.96], [13.22, 7.9, 7.83], [14.67, 1.17, 4.04], [4.19, 11.15, 3.5], [4.72, 5.24, 5.49], [9.84, 7.58, 3.38], [14.08, 4.9, 1.72], [12.35, 3.92, 10.44], [9.39, 14.6, 1.13], [12.44, 10.35, 4.6], [0.56, 3.91, 6.51], [7.24, 1.38, 1.78], [14.85, 7.63, 11.99], [8.67, 8.96, 8.28], [3.24, 9.95, 1.19], [6.51, 1.34, 10.59], [11.57, 14.52, 4.28], [12.4, 14.41, 10.68], [3.79, 7.36, 10.1], [1.11, 10.3, 6.03], [9.34, 0.6, 13.65], [1.94, 8.19, 13.56], [14.65, 12.81, 1.49], [8.63, 12.44, 11.25], [3.2, 1.06, 11.16], [13.1, 10.62, 8.92], [11.4, 11.12, 2.27], [8.62, 10.44, 2.45], [6.47, 11.94, 6.48], [7.51, 6.07, 3.14], [1.51, 5.32, 10.23], [6.4, 14.45, 7.6], [10.24, 15.05, 8.43], [4.45, 8.29, 7.22], [9.4, 3.86, 5.46], [0.17, 8.7, 2.22], [3.3, 9.79, 11.41], [7.19, 5.71, 9.1], [10.07, 6.53, 5.98], [13.98, 6.91, 4.04], [9.12, 11.4, 7.17], [9.14, 8.47, 12.89], [8.08, 4.19, 12.67], [8.94, 13.57, 4.33], [3.1, 1.66, 8.24], [0.53, 14.12, 5.41], [14.46, 1.21, 8.27], [11.73, 7.99, 14.8], [12.2, 5.69, 12.88], [0.69, 10.36, 10.32], [1.4, 1.42, 0.13], [9.99, 5.75, 9.41], [7.0, 3.68, 7.16], [2.51, 2.41, 3.0], [4.84, 2.8, 14.39], [0.88, 7.94, 7.51], [4.86, 3.59, 1.9], [9.27, 1.64, 10.43], [3.18, 14.54, 6.06]]}}, "density": {"method": "The volume that VASP's r²SCAN+rVV10 gave after the learned potential's quench.", "known_error": "It was about 4% under the measured density in 32 chalcogenide glasses and films.", "g_per_cm3": 5.52}, "thermal_conductivity": {"method": "Calculated by the harmonic theory of Allen and Feldman, in r²SCAN+rVV10 without spin, by our plane-wave PAW DFT code. That relaxed the cell's atoms again at its volume, to 0.003 eV/Å, and found its force constants by perturbation theory, at 300 eV and Γ. They were interpolated to 4×4×4 wavevectors, with the long-ranged forces of the Born charges. A mode's diffusivity sums its couplings to the others by the heat flux, and we gave that sum's delta function a Gaussian's standard deviation of 0.27 meV, which is four spacings of the lower half of the modes. The modes have Bose–Einstein statistics, and the structure is frozen at every temperature. Anharmonicity, the long free paths of sound waves, any electrons' heat and a film's interfaces are left out.", "known_error": "It usually reads low, and it failed its check on changes. For about 35 chalcogenide glasses and films at room temperature, it gave a median of about 0.75 of the measured value, and 0.6 to 1.15 for eight in ten. Most bulk selenides read about 0.7, as did Ge₂Sb₂Te₅, the best-measured film, while one laboratory's films and two Te-rich glasses mostly read high. It followed the changes among bulk Ge–Ga–Se glasses, but among like tellurides it did worse than assuming none. Other temperatures are unchecked, and many such glasses soften or crystallise below 600 K.", "at_300_k_w_per_m_k": 0.139, "along_x_y_and_z_at_300_k_w_per_m_k": [0.141, 0.133, 0.143], "by_temperature_w_per_m_k": {"100 K": 0.131, "150 K": 0.136, "200 K": 0.138, "250 K": 0.139, "300 K": 0.139, "400 K": 0.139, "500 K": 0.14, "600 K": 0.14}}, "dielectric_response": {"method": "Perturbation theory in r²SCAN+rVV10 by our DFT code, on one shifted k-point, with the ions' part from the harmonic modes at Γ. One soft mode can dominate that part in a cell.", "known_error": "These weren't checked against measurements, and defect levels in a quenched cell's gap can inflate them. In 99 chalcogenide cells the electronic constant was a median 6% above that of a method in VASP, and the static one 9%. In this cell, the program warned that the k-points may be too few for this response.", "electronic_dielectric_constant": 18.9, "static_dielectric_constant": 74.6, "mean_born_charges_e": {"Ge": 2.7, "S": -2.52, "Te": -0.11}}, "run_times": ["r²SCAN+rVV10 relaxation, perturbation theory with a field and Allen–Feldman sums in our DFT code (100 atoms): 3,399 s on 16 vCPUs (AMD EPYC)."]}